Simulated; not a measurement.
{"formula": "Ba4MnRuO8", "space_group": "Cmmm", "property": "refractive index and optical absorption", "method": {"name": "r²SCAN+U by independent particles, moved to HSE06's gap, without excitons, local fields, phonons or spin–orbit coupling", "program": "dft", "known_error": "We have no test on magnets, and in our tests on 54 other crystals with direct gaps over 1.2 eV, it missed the refractive index measured below the gap by 3% on average."}, "notes": ["The onsets share the error of HSE06's gap. In our tests on 44 magnetic insulators of 3d metals, HSE06 missed the measured gap, mostly an edge of absorption, by 0.7 eV on average, and was usually too wide.", "The remaining notes are on the crystal's structure and ground state.", "r²SCAN+U can choose the wrong magnetic order, or give one to a crystal that really has none."], "caution": "Some of these results are doubtful; see the notes after them.", "structure": {"cell": {"a": 5.75, "b": 13.087, "c": 5.748}, "sites": [["Ba", "4i", 0, 0.3557, 0], ["Ba", "4j", 0, 0.1425, 0.5], ["Mn", "2a", 0, 0, 0], ["Ru", "2c", 0.5, 0, 0.5], ["O", "4i", 0, 0.1476, 0], ["O", "4j", 0, 0.3477, 0.5], ["O", "8o", 0.2593, 0, 0.2587]], "relaxed_in": "r²SCAN+U (U = 1.7 eV on Mn)", "starting_structure": "a guess, made by putting other elements into another crystal's structure, and relaxing or resizing it with learned potentials"}, "values": {"refractive_index_at_long_wavelengths": 2.26, "electronic_permittivity": 5.13, "refractive_index_at_589_nm": 2.43, "refractive_index_at_589_nm_by_polarisation": {"along a": 2.44, "along b": 2.41, "along c": 2.44}, "birefringence_at_long_wavelengths": 0.009, "birefringence_at_589_nm": 0.035, "abbe_number": null, "onset_of_direct_absorption_at_1_per_μm_eV": 2.0, "onset_above_band_gap_eV": 0.12, "onset_of_direct_absorption_at_10_per_μm_eV": 2.79, "direct_absorption_at_589_nm_per_μm": 1.1, "efficiency_of_an_ideal_solar_cell_0.5_μm_thick_by_direct_absorption_percent": 15.4}, "ground_state": {"method": "r²SCAN+U", "program": "dft", "energy_above_hull_meV_per_atom": 0, "magnetic_order": "antiferromagnetic", "kind_of_order_is_decided_in_this_method": false}, "notes_on_the_results": {"notes": ["Every transition is moved up by 1.02 eV, which makes the least direct gap 1.97 eV, as in HSE06. The band gap in HSE06 is 1.88 eV, and without phonons nothing is absorbed between the two.", "The transition across r²SCAN+U's least direct gap is weak: its Kane energy 2|p|²/m is 0.07 eV, as a mean over polarisations (0.21 along a, 0.01 along b and 0.00 along c). That is summed over the 3 transitions within about 0.03 eV of the lowest. The first transition at that point whose mean Kane energy is 1 eV or more lies 2.16 eV higher.", "Some polarisation reaches 1 per μm at 1.98 eV, and at 2.71 eV all of them do, a spread of 0.72 eV. By axis, it is first reached at 1.99 eV along a, 2.56 eV along b and 1.98 eV along c. In between, the strongest absorption falls back to 0.87 per μm, at 2.54 eV.", "Up to 9 eV, the mean ε₂, smoothed, has 5 peaks, of which the lowest in energy and the most prominent are 2.5 at 2.9 eV, 4.6 at 4.0 eV, 3.6 at 5.2 eV and 4.7 at 8.0 eV.", "Light of 589 nm lies above the direct gap, so the index there is the real part of a complex one, which we haven't tested and which can change fast with the wavelength. The mean index rises by 0.1790 from 656 to 486 nm, for an Abbe number of 8.0, which doesn't count, since the crystal absorbs at or near those wavelengths.", "Sunlight (AM1.5G) offers 17.5 mA/cm² above the band gap of 1.88 eV, of which a film 500 nm thick on a mirror, with no reflection at its front, absorbs 10.7 by direct transitions. With only the radiative loss of a perfect absorber with that gap, a film's efficiency would be 15.4%. That is as uncertain as the absorption near the edge.", "The shift exceeds the gap that it corrects, so the strength of the absorption near the edge is uncertain. Where that absorption is strong, the index is uncertain too, even at long wavelengths. In a magnet one shift for all transitions is crude, and those within an ion's own shell, which colour many such crystals, are missing.", "HSE06 can hold up moments and open a false gap in a compound of a 4d or 5d metal that is really a metal, as many ruthenates and molybdates are.", "The remaining notes are on the crystal's structure and ground state.", "The magnetic order is undecided, since the lowest states are too close to rank with confidence.", "The crystal has moments on Ru, which has no U, and in our tests on such compounds the gap in r²SCAN+U was typically a third of HSE06's.", "The ground state leaves out spin–orbit coupling, which is strong on Ru, and can change or remove the moments, and with them the order and any gap."]}, "run_times": {"this_property": ["HSE06 single point with band energies (28 atoms, 18 k-points, bands at 6 k-points, spin-polarised): 57 s on 16 vCPUs (AMD EPYC).", "r²SCAN+U single point with independent-particle optics, 2 runs (28 atoms, 100 k-points, spin-polarised): 69 s (1 k-point for the optics, 97 empty bands) and 61 min (150 empty bands) on 16 vCPUs (AMD EPYC).", "Together these used 17 vCPU-hours."]}}